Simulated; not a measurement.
{"formula": "K2BiPaO6", "space_group": "Fm-3m", "property": "effective masses", "method": {"name": "r²SCAN without spin–orbit coupling or phonons, as the bare bands' conductivity masses, averaged over each edge's carriers at 300 K", "program": "The DFT code and BoltzTraP2 26.3.1", "known_error": "We have no test on f bands, whose masses depend strongly on the functional."}, "notes": ["The distance to the next band is the least at one k-point, among the states within 0.1 eV of the edge.", "In reality an actinide's 5f bands are much changed by spin–orbit coupling and by correlation, which are left out, so the figures for any edge that is made of them are only a rough guide.", "The remaining notes are on the crystal's structure and ground state.", "Few compounds of Pa have been made, so a missing competing phase is likelier than usual.", "Where empty 5f levels set the gap, that in r²SCAN can be far narrower than a hybrid functional's, and we haven't tested it against measurement.", "With spin–orbit coupling a gap in r²SCAN is usually too narrow, so it needn't be nearer the real one than the gap without."], "caution": "Some of these results are doubtful; see the notes after them.", "structure": {"cell": {"a": 8.521}, "sites": [["K", "8c", 0.25, 0.25, 0.25], ["Bi", "4a", 0, 0, 0], ["Pa", "4b", 0.5, 0.5, 0.5], ["O", "24e", 0.2471, 0, 0]], "relaxed_in": "r²SCAN", "starting_structure": "a calculated one from the Alexandria database"}, "values": {"electron_mass_mₑ": 0.66, "electron_density_of_states_mass_mₑ": 1.3, "effective_density_of_conduction_states_at_300_K_per_cm3": 3.7e+19, "conduction_bottom_at": "X", "distance_to_the_next_conduction_band_eV": 1.54, "hole_mass_mₑ": 2.8, "hole_density_of_states_mass_mₑ": 16, "effective_density_of_valence_states_at_300_K_per_cm3": 1.6e+21, "valence_top_at": "Γ", "distance_to_the_next_valence_band_eV": 0.0}, "ground_state": {"method": "r²SCAN", "program": "dft", "energy_above_hull_meV_per_atom": 0, "magnetic_order": "none"}, "notes_on_the_results": {"notes": ["Three bands meet at the valence top, to within 5 meV.", "HSE06 puts the valence top at L, so the holes' masses may differ from these.", "With spin–orbit coupling the valence top is at L, so the holes' masses may differ from these."]}, "run_times": {"this_property": ["r²SCAN single point with band energies, 3 runs (10 atoms, 4×4×4 k-mesh): from 11 s (bands at 20 k-points) to 20 s (bands at 120 k-points) on 4 vCPUs (Intel Xeon), summing to 42 s.", "r²SCAN single point with band energies, 3 runs (10 atoms, 4×4×4 k-mesh): from 9 s (bands at 250 k-points) to 19 s (bands at 320 k-points) on 16 vCPUs (Intel Xeon), summing to 45 s.", "BoltzTraP2, band interpolation and Boltzmann transport (10 atoms, 4 bands, 396 irreducible k-points): 12 s on 4 vCPUs (AMD EPYC).", "Together these used 16 vCPU-minutes."]}}